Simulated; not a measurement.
{"formula": "YbPO4", "space_group": "I4_1/amd", "property": "formation and cohesive energy", "units": {"formation energy": "eV per atom", "cohesive energy": "eV per atom"}, "notes": ["The measured volume is a single paper's, mostly at room temperature, and other papers' can differ from it by 1 or 2%.", "These energies are for 0 K, without zero-point motion, and without spin–orbit coupling unless their method names it.", "The starting structure is a measured one from the Crystallography Open Database, with 12 atoms in the primitive cell.", "Each ground state has the lowest of a few collinear magnetic orders, which needn't be the real crystal's.", "A method without structure_from relaxed the crystal itself. Its time sums all of its runs on this crystal, with any search of magnetic orders. A method with structure_from starts from that ground state, whose runs its time leaves out, and so does one with relaxed_again_from, which then relaxes the crystal by its own method. Runs on elements and free atoms, which many crystals share, are mostly left out too. Machines differ, so like runs' times can differ severalfold. K-points are counted before symmetry."], "notes_on_several_methods": [{"methods": ["LDA", "BLYP", "PBE", "PBEsol", "revPBE", "RPBE", "BEEF-vdW", "optB86b-vdW", "optB88-vdW", "PBE+D3", "rev-vdW-DF2", "revPBE+D3", "rVV10", "vdW-DF-cx", "vdW-DF2", "vdW-DF3-opt2", "revTPSS"], "note": "The ground state's runs didn't search the filling of the open d or f shell, so a state of lower energy, perhaps with a gap, may have been missed."}, {"methods": ["r²SCAN", "r²SCAN+D3", "r²SCAN+D4", "r²SCAN+rVV10", "r²SCAN+rVV10, corrected for spin–orbit coupling", "r²SCAN, corrected for spin–orbit coupling"], "note": "r²SCAN binds trivalent Yb too weakly, by about 0.6 eV for each Yb atom beyond its usual error, and a compound of divalent Yb too weakly as well, in our tests against measurement. It also puts Yb's filled 4f levels too high, which narrows the gap of a compound of divalent Yb or closes it."}], "calculated": {"the local density approximation": [{"method": "LDA", "program": "our DFT code", "notes": ["Its PAW files were made for PBE, and in tests two programs' LDA formation energies typically differed by 0.01 eV per atom, and by 0.02 in oxides."], "values": {"formation energy": -3.1}, "volume_above_measured_percent": -2.4, "magnetic_order": "ferromagnetic", "vCPU_hours": 1.2, "longest_run": "Our DFT code, LDA relaxation (12 atoms, 288 k-points, spin-polarised, 9 steps): 66 s on 16 vCPUs (AMD EPYC)"}], "GGAs": [{"method": "BLYP", "program": "our DFT code", "values": {"formation energy": -2.73}, "volume_above_measured_percent": 8.0, "magnetic_order": "ferromagnetic", "vCPU_hours": 1.2, "longest_run": "Our DFT code, BLYP relaxation (12 atoms, 256 k-points, spin-polarised, 10 steps): 65 s on 16 vCPUs (AMD EPYC)"}, {"method": "PBE", "program": "our DFT code", "values": {"formation energy": -2.698}, "volume_above_measured_percent": 5.2, "magnetic_order": "ferromagnetic", "vCPU_hours": 1.3, "longest_run": "Our DFT code, PBE single point (24 atoms, 72 k-points, spin-polarised, light settings): 3.2 min on 4 vCPUs (AMD EPYC)"}, {"method": "PBEsol", "program": "our DFT code", "values": {"formation energy": -2.815}, "volume_above_measured_percent": 1.1, "magnetic_order": "ferromagnetic", "vCPU_hours": 1.3, "longest_run": "Our DFT code, PBEsol relaxation (12 atoms, 256 k-points, spin-polarised, 9 steps): 77 s on 16 vCPUs (AMD EPYC)"}, {"method": "revPBE", "program": "our DFT code", "values": {"formation energy": -2.527}, "volume_above_measured_percent": 8.2, "magnetic_order": "ferromagnetic", "vCPU_hours": 0.89, "longest_run": "Our DFT code, revPBE relaxation (12 atoms, 256 k-points, spin-polarised, 7 steps): 54 s on 16 vCPUs (Intel Xeon)"}, {"method": "RPBE", "program": "our DFT code", "values": {"formation energy": -2.511}, "volume_above_measured_percent": 9.3, "magnetic_order": "ferromagnetic", "vCPU_hours": 1.8, "longest_run": "Our DFT code, RPBE single point (48 atoms, 32 k-points, spin-polarised, light settings): 2.4 min on 16 vCPUs (AMD EPYC)"}], "GGAs with dispersion forces": [{"method": "BEEF-vdW", "program": "VASP 6.6.1", "values": {"formation energy": -2.695}, "volume_above_measured_percent": 7.2, "magnetic_order": "ferromagnetic"}, {"method": "optB86b-vdW", "program": "VASP 6.6.1", "values": {"formation energy": -2.875}, "volume_above_measured_percent": 2.5, "magnetic_order": "ferromagnetic"}, {"method": "optB88-vdW", "program": "VASP 6.6.1", "values": {"formation energy": -2.922}, "volume_above_measured_percent": 3.4, "magnetic_order": "ferromagnetic"}, {"method": "PBE+D3", "program": "our DFT code", "values": {"formation energy": -2.781}, "volume_above_measured_percent": 2.8, "magnetic_order": "ferromagnetic", "vCPU_hours": 1.4, "longest_run": "Our DFT code, PBE+D3 single point (24 atoms, 72 k-points, spin-polarised, light settings): 98 s on 4 vCPUs (AMD EPYC)"}, {"method": "rev-vdW-DF2", "program": "VASP 6.6.1", "values": {"formation energy": -2.856}, "volume_above_measured_percent": 2.7, "magnetic_order": "ferromagnetic"}, {"method": "revPBE+D3", "program": "our DFT code", "values": {"formation energy": -2.688}, "volume_above_measured_percent": 3.0, "magnetic_order": "ferromagnetic", "vCPU_hours": 1.6, "longest_run": "Our DFT code, revPBE+D3 single point (24 atoms, 72 k-points, spin-polarised, light settings): 2.4 min on 4 vCPUs (AMD EPYC)"}, {"method": "rVV10", "program": "VASP 6.6.1", "values": {"formation energy": -2.864}, "volume_above_measured_percent": 5.0, "magnetic_order": "ferromagnetic, undecided"}, {"method": "vdW-DF-cx", "program": "VASP 6.6.1", "values": {"formation energy": -2.833}, "volume_above_measured_percent": 1.7, "magnetic_order": "ferromagnetic"}, {"method": "vdW-DF2", "program": "VASP 6.6.1", "values": {"formation energy": -2.866}, "volume_above_measured_percent": 9.5, "magnetic_order": "ferromagnetic"}, {"method": "vdW-DF3-opt2", "program": "VASP 6.6.1", "values": {"formation energy": -2.893}, "volume_above_measured_percent": 2.1, "magnetic_order": "ferromagnetic"}], "meta-GGAs": [{"method": "LAK", "program": "VASP 6.6.1", "values": {"formation energy": -3.125}, "volume_above_measured_percent": 2.3, "magnetic_order": "antiferromagnetic, undecided"}, {"method": "MS2", "program": "VASP 6.6.1", "values": {"formation energy": -2.92}, "volume_above_measured_percent": 0.6, "magnetic_order": "antiferromagnetic, undecided"}, {"method": "revTPSS", "program": "VASP 6.6.1", "notes": ["In our tests this functional took one or more elements, which it isn't run on, to energies that seem too low by over 0.1 eV per atom. A compound could do the same."], "values": {"formation energy": -2.811}, "volume_above_measured_percent": 2.3, "magnetic_order": "ferromagnetic, undecided"}, {"method": "r²SCAN", "program": "our DFT code", "values": {"formation energy": -3.079, "cohesive energy": 5.87}, "volume_above_measured_percent": 0.6, "magnetic_order": "antiferromagnetic", "vCPU_hours": 21, "longest_run": "Our DFT code, r²SCAN relaxation (24 atoms, 60 k-points, spin-polarised, 10 steps): 18 min on 16 vCPUs (Intel Xeon)"}, {"method": "r²SCAN+D3", "program": "our DFT code", "values": {"formation energy": -3.127}, "volume_above_measured_percent": -0.3, "magnetic_order": "ferromagnetic, undecided", "vCPU_hours": 32, "longest_run": "Our DFT code, r²SCAN+D3 relaxation (48 atoms, 4×4×4 k-mesh, spin-polarised, 2 steps): 26 min on 16 vCPUs (Intel Xeon)"}, {"method": "r²SCAN+D4", "program": "our DFT code", "values": {"formation energy": -3.134}, "volume_above_measured_percent": -0.2, "magnetic_order": "antiferromagnetic, undecided", "vCPU_hours": 6.7, "longest_run": "Our DFT code, r²SCAN+D4 relaxation (24 atoms, 60 k-points, spin-polarised, 12 steps): 4.3 min on 16 vCPUs (Intel Xeon)"}, {"method": "r²SCAN+rVV10", "program": "our DFT code", "values": {"formation energy": -3.147, "cohesive energy": 6.01}, "volume_above_measured_percent": -0.4, "magnetic_order": "antiferromagnetic, undecided", "vCPU_hours": 25, "longest_run": "Our DFT code, r²SCAN+rVV10 relaxation (48 atoms, 4×4×4 k-mesh, spin-polarised, 2 steps): 21 min on 16 vCPUs (Intel Xeon)"}, {"method": "SCAN", "program": "VASP 6.6.1", "values": {"formation energy": -3.094}, "volume_above_measured_percent": -0.6, "magnetic_order": "antiferromagnetic, undecided"}, {"method": "r²SCAN, corrected for spin–orbit coupling", "program": "our DFT code", "structure_from": "r²SCAN", "spin_orbit_shift_from": {"formation energy": "r²SCAN+SOC in our DFT code"}, "values": {"formation energy": -3.1}, "vCPU_hours": 6.6, "longest_run": "Our DFT code, r²SCAN+SOC single point with band energies (24 atoms, 48 k-points, with a search for the band edges over many further k-points): 16 min on 16 vCPUs (AMD EPYC)"}], "hybrid functionals": [{"method": "HSE06", "program": "our DFT code", "values": {"formation energy": -3.015}, "volume_above_measured_percent": 1.3, "magnetic_order": "antiferromagnetic", "vCPU_hours": 86, "longest_run": "Our DFT code, HSE06 single point (24 atoms, 32 k-points, spin-polarised): 62 min on 16 vCPUs (AMD EPYC)"}, {"method": "HSE06+D3", "program": "our DFT code", "values": {"formation energy": -3.116}, "volume_above_measured_percent": -0.9, "magnetic_order": "ferromagnetic, undecided", "vCPU_hours": 18, "longest_run": "Our DFT code, HSE06+D3 relaxation (24 atoms, 32 k-points, spin-polarised, 5 steps): 29 min on 16 vCPUs (Intel Xeon)"}, {"method": "HSEsol", "program": "our DFT code", "values": {"formation energy": -3.131}, "volume_above_measured_percent": -1.2, "magnetic_order": "antiferromagnetic, undecided", "vCPU_hours": 72, "longest_run": "Our DFT code, HSEsol relaxation (24 atoms, 32 k-points, spin-polarised, 6 steps): 59 min on 16 vCPUs (AMD EPYC)"}, {"method": "r²SCAN0", "program": "our DFT code", "values": {"formation energy": -3.296}, "volume_above_measured_percent": -0.5, "magnetic_order": "antiferromagnetic", "vCPU_hours": 40, "longest_run": "Our DFT code, r²SCAN0 relaxation (24 atoms, 32 k-points, spin-polarised, 7 steps): 34 min on 16 vCPUs (AMD EPYC)"}, {"method": "r²SCANh", "program": "our DFT code", "values": {"formation energy": -3.18}, "volume_above_measured_percent": 0.1, "magnetic_order": "antiferromagnetic", "vCPU_hours": 47, "longest_run": "Our DFT code, r²SCANh relaxation (24 atoms, 32 k-points, spin-polarised, 6 steps): 30 min on 16 vCPUs (AMD EPYC)"}, {"method": "HSE06, corrected for spin–orbit coupling", "program": "our DFT code", "structure_from": "HSE06", "spin_orbit_shift_from": {"formation energy": "r²SCAN+SOC in our DFT code"}, "values": {"formation energy": -3.021}, "vCPU_hours": 14, "longest_run": "Our DFT code, r²SCAN+SOC single point with band energies (24 atoms, 48 k-points, with a search for the band edges over many further k-points): 35 min on 16 vCPUs (Intel Xeon)"}]}, "without_a_value": [{"methods": ["AM05 in VASP"], "why": "It ran, and gave no value of this that we count. Its report says: Elemental O couldn't be calculated in AM05, so there is no formation energy."}, {"methods": ["r²SCAN-L in VASP"], "why": "Our set-up doesn't run it."}, {"methods": ["OFR2 in VASP"], "why": "Our set-up doesn't run it."}], "notes_on_the_results": {"notes_on_several_methods": [{"methods": ["BEEF-vdW", "optB86b-vdW", "optB88-vdW", "rev-vdW-DF2", "rVV10", "vdW-DF-cx", "vdW-DF2", "vdW-DF3-opt2", "LAK", "MS2", "revTPSS", "r²SCAN", "SCAN", "r²SCAN, corrected for spin–orbit coupling", "r²SCAN0", "r²SCANh"], "note": "Its formation energy is from fcc Yb (space group Fm-3m), black P (space group Cmce; measured enthalpies usually start from red P or else from white P, which lies higher) and O₂ molecules."}]}}